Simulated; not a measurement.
{"formula": "CoV5O12", "space_group": "P1", "property": "piezoelectric response", "method": {"name": "r²SCAN+U (U = 2.3 eV on Co and 1 eV on V), from the Berry phases and stresses of strained cells, the Born charges and the vibrations at Γ, at 0 K, with those charges from Berry phases, and with the electronic permittivity in HSE06, in its magnetic order", "program": "dft", "known_error": "In our tests of r²SCAN on three crystals like wurtzite, d₃₃ was 2 to 20% from the measured one, and a soft crystal's coefficients, or those whose electrons' and atoms' parts largely cancel, can be much further off; none of those tests was on a magnet."}, "notes": ["Perturbation theory here doesn't take r²SCAN with spin, so the electronic permittivity, on which k² and g rest in part, is HSE06's. In our tests HSE06's electronic permittivity was 5% below the measured one in MnO, and 7 to 25% below PBEsol+U's in four oxides.", "The coefficients are the independent ones of one domain, in Voigt's notation, with x along a and y in the plane of a and b. e is for a held strain, and d for a free crystal. Both change sign in the inverted crystal.", "The remaining notes are on the crystal's structure and ground state.", "In our tests on oxides, the gap in r²SCAN with a U missed measured ones by 0.5 eV on average, and was about as often too wide as too narrow.", "r²SCAN+U can choose the wrong magnetic order, or give one to a crystal that really has none.", "With a U, an order of the d orbitals can distort a crystal far more than it really does."], "values": {"largest_longitudinal_e_C_per_m2": 0.61, "largest_longitudinal_d_pC_per_N": 5.6, "largest_shear_d_pC_per_N": 8.7, "size_of_hydrostatic_d_pC_per_N": 4.1, "largest_longitudinal_g_mV_m_per_N": 46.1, "largest_thickness_coupling_k2_percent": 2.5, "largest_shear_thickness_coupling_k2_percent": 2.6, "largest_clamped_film_e31f_C_per_m2": 0.42, "largest_harvesting_figure_GPa": 1.4, "e_C_per_m2": {"e11": -0.05, "e12": -0.14, "e13": 0.05, "e14": 0.01, "e15": -0.04, "e16": -0.02, "e21": 0.12, "e22": 0.59, "e23": 0.03, "e24": -0.08, "e25": 0.04, "e26": 0.18, "e31": -0.02, "e32": 0.05, "e33": -0.33, "e34": 0.03, "e35": -0.07, "e36": 0.03}, "d_pC_per_N": {"d11": -0.3, "d12": -1.4, "d13": 1.0, "d14": 0.3, "d15": -1.7, "d16": 0.1, "d21": -0.8, "d22": 5.5, "d23": -0.8, "d24": -2.7, "d25": 2.2, "d26": 3.0, "d31": 0.7, "d32": 0.9, "d33": -3.2, "d34": 1.5, "d35": -0.6, "d36": 0.5}}, "structure": {"cell": {"a": 5.761, "b": 6.696, "c": 6.713, "alpha": 83.94, "beta": 74.88, "gamma": 74.65}, "sites": [["Co", "1a", 0, 0, 0], ["V", "1a", 0.0046, 0.8864, 0.5236], ["V", "1a", 0.4861, 0.2945, 0.301], ["V", "1a", 0.4972, 0.1735, 0.8275], ["V", "1a", 0.5096, 0.7012, 0.7016], ["V", "1a", 0.9885, 0.4756, 0.1194], ["O", "1a", 0.0149, 0.0087, 0.2964], ["O", "1a", 0.1165, 0.2787, 0.9525], ["O", "1a", 0.187, 0.4415, 0.2877], ["O", "1a", 0.3048, 0.7456, 0.5363], ["O", "1a", 0.3932, 0.8936, 0.875], ["O", "1a", 0.4733, 0.182, 0.5352], ["O", "1a", 0.5223, 0.4655, 0.8118], ["O", "1a", 0.6001, 0.1234, 0.1072], ["O", "1a", 0.6888, 0.4606, 0.2585], ["O", "1a", 0.8085, 0.7161, 0.5571], ["O", "1a", 0.8801, 0.0504, 0.7229], ["O", "1a", 0.9741, 0.7047, 0.0002]], "relaxed_in": "r²SCAN+U (U = 2.3 eV on Co and 1 eV on V)", "starting_structure": "a calculated one from the Alexandria database"}, "ground_state": {"method": "r²SCAN+U", "program": "dft", "energy_above_hull_meV_per_atom": 43, "magnetic_order": "ferromagnetic"}, "notes_on_the_results": {"notes": ["Elastic constants, with the atoms free and no field: C₁₁ = 119, C₁₂ = 48.2, C₁₃ = 48.1, C₂₂ = 121, C₂₃ = 33.9, C₃₃ = 124, C₄₄ = 31.6, C₅₅ = 35.8 and C₆₆ = 35.4 GPa, among others.", "The longitudinal e is largest in size along (x, y, z) = (0.12, 0.99, −0.06), at +0.61 C/m². Of that, +0.19 comes from the electrons with the atoms held, and +0.42 from the atoms' shifts, to which the vibration at 937 cm⁻¹ (78% O and 22% V, by kinetic energy) gives +0.25.", "A plate's most nearly longitudinal thickness vibration has a coupling k² of up to 2.5%, with the plate's normal along (x, y, z) = (0.00, −0.98, 0.17). Along it, the static permittivity with the cell held is 13.4, and the stiffness against stretching is 116 GPa. A shear thickness vibration's k² is up to 2.6%, with the normal along (x, y, z) = (−0.19, 0.80, 0.57). Its motion is along (x, y, z) = (−0.43, −0.59, 0.68), with an e of 0.36 C/m² in size and a stiffness at zero field of 40.4 GPa. The static permittivity along that normal is 13.6.", "In a film that its substrate holds in the plane, the transverse coefficient e₃₁,f, which is the charge on its faces for a stretch in the plane, is up to 0.42 C/m² in size, with the film's normal along (x, y, z) = (−0.77, 0.52, 0.37). With that normal, e₃₁,f is +0.42 C/m² for a stretch along (x, y, z) = (0.52, 0.85, −0.11), against −0.09 for one across that. Of the +0.42, +0.09 comes from the electrons with the atoms held, and +0.33 from the atoms' shifts. The harvesting figure e₃₁,f²/ε is up to 1.4 GPa, with the normal along (x, y, z) = (−0.74, 0.50, 0.44), where the film's relative permittivity is 14.0.", "In size, the largest longitudinal d is 5.6 pC/N, along (x, y, z) = (0.07, 0.99, −0.11). The largest voltage coefficient g of a plate with electrodes on its faces, which is d over the free crystal's permittivity, both along its normal, is 46.1 mV m/N, along (x, y, z) = (0.10, 0.98, −0.17). The largest shear coefficient of any cut is 8.7 pC/N in size, with the field along (x, y, z) = (−0.27, 0.85, 0.46), and the shear in a plane that contains the field. The hydrostatic coefficient, which is the polarisation that an equal pressure on all sides gives, is 4.1 pC/N in size.", "For comparison, the crystal was relaxed again and calculated wholly in PBEsol, with a U of 3.32 eV on Co and 2.4 eV on V. Its volume there is 0.5% smaller. Its gap on the k-mesh is then 0.28 eV. That gives a largest longitudinal e of 0.80 C/m² and d of 8.1 pC/N. That relaxation, and any run in PBEsol with phonons or Berry phases, count in this record's times, but not in its values.", "The remaining notes are on the crystal's structure and ground state.", "The crystal's structure is within 0.1 Å of space group C2.", "The crystal's relaxation began in space group C2 with 18 atoms in the primitive cell, and didn't keep that symmetry."]}, "run_times": {"this_property": ["r²SCAN+U finite-difference Γ-point phonons with their ground state (18 atoms, 175 k-points, spin-polarised): 32 min on 16 vCPUs (AMD EPYC).", "r²SCAN+U single point with Berry-phase polarisation, 122 runs (18 atoms, spin-polarised): from 39 s to 5.3 min (both of those: 252 k-points) on 16 vCPUs, summing to 2.4 h.", "HSE06 single point (18 atoms, 36 k-points, spin-polarised): 15 min on 16 vCPUs (AMD EPYC).", "HSE06 DFPT permittivity and Born charges with their ground state (18 atoms, 36 k-points, further k-points of its own for the field's response, spin-polarised): 7.5 min on 32 vCPUs (AMD EPYC).", "PBEsol+U single point, 8 runs (18 atoms, 36 k-points, spin-polarised): from 10 s (light settings) to 28 s on 4 vCPUs (AMD EPYC), summing to 2.3 min.", "PBEsol+U single point (18 atoms, 256 k-points, spin-polarised): 31 s on 16 vCPUs (AMD EPYC).", "PBEsol+U search for the lowest filling of the orbitals, 2 runs (18 atoms, 12 k-points, spin-polarised, light settings): 12 s to 2.1 min each on 4 vCPUs (AMD EPYC).", "PBEsol+U relaxation, 2 runs (18 atoms, spin-polarised): 27 s (175 k-points, 2 steps) and 78 s (80 k-points, 8 steps) on 16 vCPUs.", "PBEsol+U single point with band energies, 2 runs (18 atoms, 175 k-points, spin-polarised): 21 s (bands at 37 k-points) and 41 s (bands at 296 k-points) on 16 vCPUs (AMD EPYC).", "PBEsol+U DFPT Γ-point phonons, permittivity and Born charges with their ground state (18 atoms, 175 k-points, 640-point k-mesh for the field's response in a reduced basis, spin-polarised): 2.5 h on 32 vCPUs (Intel Xeon).", "PBEsol+U single point with Berry-phase polarisation, 13 runs (18 atoms, 392 k-points, spin-polarised): 66 s to 1.9 min each on 16 vCPUs, summing to 17 min.", "Together these used 140 vCPU-hours."]}}